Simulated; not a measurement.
{"formula": "Ca2Pd4Si3", "space_group": "Cmce", "property": "electric field gradients and quadrupole couplings", "method": {"name": "r²SCAN", "program": "our DFT code", "known_error": "In our tests on 74 crystals, 83 quadrupole couplings of various elements lay typically 10% from the measured ones, and within 25% four times in five, though small ones can be far off."}, "notes": ["The gradients are for atoms at rest. Vzz is the tensor's principal value of largest size. A coupling is the size of eQVzz/h, for the isotope's tabulated quadrupole moment Q (Stone, IAEA, INDC(NDS)-0833, 2021). A site's number counts its element's sites in the structure's order."], "caution": "Some of these results are doubtful; see the notes after them.", "structure": {"cell": {"a": 5.499, "b": 15, "c": 7.407}, "sites": [["Ca", "8f", 0, 0.1031, 0.4046], ["Pd", "8e", 0.25, 0.4299, 0.25], ["Pd", "8f", 0, 0.1871, 0.0151], ["Si", "4a", 0, 0, 0], ["Si", "8e", 0.25, 0.2657, 0.25]], "relaxed_in": "r²SCAN", "starting_structure": "a calculated one from the Alexandria database"}, "values": {"sites": {"Ca": {"Vzz_1e21_V_per_m2": 0.76, "asymmetry": 0.15, "Vzz_axis": "at 56° to its shortest bond (to Pd)", "isotope": "43Ca", "quadrupole_coupling_size_MHz": 0.747, "highest_NQR_line_MHz": 0.16}, "Pd1": {"Vzz_1e21_V_per_m2": 8.12, "asymmetry": 0.31, "isotope": "105Pd", "quadrupole_coupling_size_MHz": 130, "highest_NQR_line_MHz": 38.2}, "Pd2": {"Vzz_1e21_V_per_m2": -4.01, "asymmetry": 0.96, "isotope": "105Pd", "quadrupole_coupling_size_MHz": 64.0, "highest_NQR_line_MHz": 17.0}, "Si1": {"Vzz_1e21_V_per_m2": 3.02, "asymmetry": 0.28}, "Si2": {"Vzz_1e21_V_per_m2": 3.74, "asymmetry": 0.08}}}, "ground_state": {"method": "r²SCAN", "program": "our DFT code", "energy_above_hull_meV_per_atom": 74, "magnetic_order": "none"}, "notes_on_the_results": {"notes": ["Among the atoms of Ca, Vzz lies along 2 different directions.", "The gradient at Pd1 and Pd2 is what is left of large parts that cancel. In our repeats of gradients over 0.3 × 10²¹ V/m² that passed our other checks, our DFT code's and VASP's sizes differed by over a quarter at 3 of 36 sites of Pd and 12 of 55 of Pt.", "At Pd1, Pd2, Si1 and Si2, a coarser mesh of k-points may change the gradient by up to a quarter, or by 0.04 × 10²¹ V/m² where it is small.", "Where the asymmetry is near 1, Vzz's sign and axis say little."]}, "run_times": {"this_property": ["Our DFT code, r²SCAN single point with electric field gradients, 2 runs (18 atoms): 14 s (320 k-points) and 36 s (648 k-points) on 16 vCPUs (Intel Xeon)."]}}